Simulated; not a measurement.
{"formula": "Ca2Pd4SnSb3", "space_group": "P-4m2", "property": "Mössbauer parameters", "of": {"nucleus": "121Sb"}, "method": {"name": "r²SCAN", "program": "dft", "known_error": "In our tests its isomer shifts missed 16 measured ones by 0.5 mm/s on average, and its quadrupole couplings missed 83 measured ones of various elements, three of them Sb's, by 10% in the median."}, "notes": ["The parameters are for atoms at rest. Velocities are for the γ ray of 37.13 keV. The coupling is eQVzz, for the ground level's tabulated quadrupole moment Q of −543 mb (Stone, IAEA, INDC(NDS)-0833, 2021). A site's number counts its element's sites in the structure's order.", "The isomer shift is against InSb, from the density at the nucleus by a straight line that is fitted to the measured shifts of 16 sites. In our tests that line put InSb itself at +0.47 mm/s, and not at zero. How well it ranks similar crystals hasn't been tested.", "Spin–orbit coupling is left out, which can move the gradients at and beside Sn and Sb. In our tests it moved some heavy elements' by next to nothing, and Bi's in Bi₂Se₃ by over half."], "caution": "Some of these results are doubtful; see the notes after them.", "values": {"sites": {"Sb1": {"isomer_shift_mm_per_s": -0.14, "quadrupole_coupling_mm_per_s": 5.83, "Vzz_1e21_V_per_m2": -13.3, "asymmetry": 0, "Vzz_axis": "along c"}, "Sb2": {"isomer_shift_mm_per_s": 1.62, "quadrupole_coupling_mm_per_s": 0.63, "Vzz_1e21_V_per_m2": -1.45, "asymmetry": 0.34, "Vzz_axis": "at right angles to c"}}, "mean_isomer_shift_mm_per_s": 1.03}, "structure": {"cell": {"a": 4.5, "c": 11.063}, "sites": [["Ca", "2g", 0, 0.5, 0.2348], ["Pd", "1a", 0, 0, 0], ["Pd", "1b", 0.5, 0.5, 0], ["Pd", "2g", 0, 0.5, 0.6349], ["Sn", "1c", 0.5, 0.5, 0.5], ["Sb", "1d", 0, 0, 0.5], ["Sb", "2g", 0, 0.5, 0.8693]], "relaxed_in": "r²SCAN", "starting_structure": "a calculated one from the Alexandria database"}, "ground_state": {"method": "r²SCAN", "program": "dft", "energy_above_hull_meV_per_atom": 44, "magnetic_order": "none"}, "notes_on_the_results": {"notes": ["At Sb2, a coarser mesh of k-points changes the quadrupole coupling by 0.13 mm/s.", "By Löwdin's projections, Sb1's valence shell holds 1.62 s and 3.45 p electrons, of which the p orbital along the axis of Vzz holds 1.31 electrons, and the two across it 1.07 each on average; Sb2's valence shell holds 1.56 s and 3.69 p electrons, of which the p orbital along the axis of Vzz holds 1.26 electrons, and the two across it 1.22 each on average. These counts move charge from anions to cations, so they compare only between sites with like neighbours, and to about 0.03 electron. In our tests such counts followed large changes of a gradient, but not always those of about 10%. In a few test crystals an s electron was worth about −19 mm/s of shift, and a p electron +1."]}, "run_times": {"this_property": ["r²SCAN single point with electric field gradients (10 atoms, 1,690 k-points): 31 s on 16 vCPUs (AMD EPYC).", "r²SCAN single point with electric field gradients (10 atoms, 784 k-points): 65 s on 4 vCPUs (AMD EPYC).", "r²SCAN single point (10 atoms, 384 k-points): 49 s on 4 vCPUs (AMD EPYC).", "Together these used 16 vCPU-minutes."]}}